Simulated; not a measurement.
{"material": "amorphous Hf₇₇Ti₂₃ oxide", "nominal_atomic_percent": {"Hf": 25.67, "O": 66.67, "Ti": 7.67}, "how_its_cells_were_made": "The learned potential PET-MAD-S 1.6 cooled 6 melts of about 102 atoms (starting temperature 4100 to 4400 K) at 91 to 97 K/ps, with its pressure corrected to DFT's, to 45% of their starting temperature, and then to 300 K in a few ps. VASP, in r²SCAN+rVV10 without spin, then relaxed each glass's atoms and volume at 0 K. Springs kept the hot anions from pairing. So fast a quench leaves more disorder than a real glass has, and the composition may really crystallise or unmix.", "cell": "Number 5 of 6. One cell's values scatter about the glass's.", "atoms_in_the_cell": {"Hf": 26, "O": 68, "Ti": 8}, "structure": {"method": "A learned potential's quench, last relaxed in r²SCAN+rVV10 by our DFT code.", "cubic_cell_side_angstrom": 10.735, "positions_angstrom": {"Hf": [[6.03, 1.38, 3.59], [6.65, 4.02, 5.48], [0.75, 0.42, 9.47], [7.4, 4.45, 0.59], [9.18, 1.94, 4.36], [6.79, 7.83, 0.04], [2.39, 7.03, 2.26], [2.1, 7.11, 5.46], [10.49, 10.07, 5.87], [10.52, 4.76, 2.89], [6.71, 0.5, 0.31], [8.69, 9.34, 2.68], [8.65, 2.28, 7.85], [4.74, 9.41, 2.59], [3.45, 4.27, 3.59], [3.83, 5.68, 10.51], [5.51, 1.02, 7.46], [10.48, 7.68, 0.3], [7.43, 9.21, 7.9], [5.02, 7.47, 7.21], [3.09, 4.59, 7.29], [2.92, 8.84, 10.25], [1.2, 10.09, 3.02], [10.29, 4.68, 6.12], [8.54, 7.37, 5.32], [3.28, 1.35, 4.92]], "O": [[5.25, 4.92, 4.15], [6.35, 7.64, 8.76], [8.64, 0.14, 1.19], [9.03, 8.99, 6.72], [0.47, 6.4, 1.86], [10.62, 3.43, 4.59], [3.77, 6.08, 6.16], [2.85, 0.15, 9.91], [9.75, 8.71, 4.35], [10.13, 5.99, 4.56], [7.53, 0.56, 7.86], [9.68, 1.4, 9.51], [3.51, 0.64, 6.9], [9.58, 1.14, 6.26], [6.18, 5.25, 7.03], [1.87, 8.31, 3.76], [1.35, 5.46, 6.7], [3.35, 8.55, 8.34], [9.07, 6.1, 7.0], [3.2, 2.59, 0.56], [10.69, 9.07, 1.84], [0.88, 9.13, 10.06], [8.9, 4.78, 1.8], [2.97, 3.36, 5.54], [7.42, 7.94, 3.61], [4.6, 10.61, 4.14], [2.23, 1.1, 2.96], [2.16, 7.05, 0.15], [0.91, 10.59, 7.61], [6.75, 7.82, 6.25], [1.81, 10.6, 5.14], [7.65, 2.35, 0.55], [6.44, 9.26, 1.54], [5.45, 4.36, 10.44], [6.44, 6.01, 1.69], [10.34, 0.28, 3.88], [5.31, 1.14, 9.58], [1.6, 3.71, 2.59], [3.58, 8.52, 5.87], [3.56, 5.37, 1.78], [0.6, 0.81, 0.88], [6.64, 2.82, 7.45], [1.7, 2.24, 9.05], [10.47, 5.71, 9.86], [7.65, 6.07, 10.2], [7.71, 0.26, 3.76], [4.6, 7.53, 3.21], [4.27, 3.07, 8.22], [8.56, 3.44, 6.05], [4.42, 5.77, 8.54], [8.63, 7.95, 1.1], [5.41, 0.71, 1.77], [7.5, 5.66, 4.64], [9.82, 2.44, 2.45], [7.88, 3.97, 9.17], [1.05, 8.46, 6.46], [2.96, 9.25, 1.65], [10.35, 3.65, 7.99], [9.19, 7.85, 9.24], [7.2, 9.66, 9.91], [4.63, 7.6, 0.07], [5.44, 1.89, 5.53], [7.36, 2.88, 3.83], [2.1, 5.8, 3.91], [2.32, 4.74, 9.35], [4.24, 2.5, 3.37], [5.57, 9.76, 7.34], [0.25, 3.28, 0.37]], "Ti": [[9.51, 1.72, 0.83], [6.0, 4.24, 8.55], [6.22, 6.46, 3.39], [0.65, 3.97, 9.52], [1.7, 2.23, 1.57], [3.49, 1.91, 9.67], [8.98, 6.12, 8.87], [2.59, 9.67, 6.91]]}}, "density": {"method": "The volume that VASP's r²SCAN+rVV10 gave after the learned potential's quench.", "known_error": "It was 4% from the measured density (root mean square) in 45 oxide glasses and dense films.", "g_per_cm3": 8.2}, "thermal_conductivity": {"method": "Calculated by the harmonic theory of Allen and Feldman, in r²SCAN+rVV10 without spin, by our plane-wave PAW DFT code. That relaxed the cell's atoms again at its volume, to 0.003 eV/Å, and found its force constants by perturbation theory, at 500 eV and Γ. They were interpolated to 4×4×4 wavevectors, with the long-ranged forces of the Born charges. A mode's diffusivity sums its couplings to the others by the heat flux, and we gave that sum's delta function a Gaussian's standard deviation of 1.1 meV, which is four spacings of the lower half of the modes. The modes have Bose–Einstein statistics, and the structure is frozen at every temperature. Anharmonicity, the long free paths of sound waves, any electrons' heat and a film's interfaces are left out.", "known_error": "It usually reads low, and it failed its check on films. For about 55 bulk oxide glasses at room temperature, it gave a median 0.8 of the measured value, and 0.65 to 1.1 for eight in ten. About a quarter of those were measured as diffusivities, which we multiplied by our own heat capacities. For 19 oxide and nitride films the median was 0.8 too, but that range was 0.5 to 1.6, and it predicted the changes between one laboratory's films no better than assuming none. In–Zn and In–Ga–Zn oxides read 0.45 to 0.75, and no oxide of Hf or Zr could be checked. Other temperatures are nearly unchecked, and the cold values can be much lower still, as Si₃N₄'s was at 100 K.", "at_300_k_w_per_m_k": 0.855, "along_x_y_and_z_at_300_k_w_per_m_k": [0.849, 0.889, 0.828], "by_temperature_w_per_m_k": {"100 K": 0.395, "150 K": 0.561, "200 K": 0.691, "250 K": 0.786, "300 K": 0.855, "400 K": 0.943, "500 K": 0.992, "600 K": 1.02}}, "dielectric_response": {"method": "Perturbation theory in r²SCAN+rVV10 by our DFT code, on a shifted 2×2×2 mesh, with the ions' part from the harmonic modes at Γ. One soft mode can dominate that part in a cell.", "known_error": "These weren't themselves checked against measurements. In 356 oxide cells both constants were a median 2% above those of a method in VASP, whose static constant erred by about 25% against measured oxides. That one was 1.6 to 1.8 times too high for five of nine films with much La or Zr, and only 0.4 to 0.6 of the four highest measured constants, those of Nb₂O₅, SrTa₂O₆, LaLuO₃ and a bismuth borate.", "electronic_dielectric_constant": 4.61, "static_dielectric_constant": 20.6, "mean_born_charges_e": {"Hf": 5.14, "O": -2.52, "Ti": 4.73}}, "run_times": ["r²SCAN+rVV10 relaxation, perturbation theory with a field and Allen–Feldman sums in our DFT code (102 atoms): 991 s on 16 vCPUs (AMD EPYC)."]}